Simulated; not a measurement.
{"subject": "A step of wet etching: the Si–H bond of Si(OH)F₂–H, attacked in water by H₂O₂, as an oxidant, with 3 further water molecules", "context": "The molecule can be a dissolved product of etching. The etchant is met in peroxide baths. Clusters and etchants are crossed systematically, so this needn't be a workable etch, and one step's rate isn't a film's etch rate.", "cluster_smiles": "O[Si:1](F)(F)[H:2]", "etchant_smiles": "[OH:3][OH:4]", "numbered_atoms": "1 is the centre, 2 leaves it, and 3 or an atom like it attacks, and parts from 4. Protons on N, O, S and halogens are free to move, so the names are of the starting forms.", "total_charge": 0, "method": {"search": "A learned potential (OrbMol-v2), with a correction for the solvent that we fitted to DFT, searched at random for the complexes, intermediates and saddles, with protons passing directly or by way of the other molecules. It kept only paths on which the named etchant breaks the named bond, though a water may bind the centre too, and which leave the cluster's other bonds whole. So an attack by another of the molecules, on another bond or on a capping group may be faster. Most of that search ran on a quicker network that we taught to copy the potential, which then refined the lowest. All structures are closed shells, so no path by way of radicals, or of the solid's own electrons and holes, was searched.", "structures_and_vibrations": "B3LYP-D4 in PySCF, in a C-PCM continuum of water with SMD's radii (but at least 2 Å for metals), then converged the lowest candidates, followed each saddle downhill to both its ends by relaxations in short steps, and gave the vibrations, by differences of its forces. Its basis is def2-SVP on H to F, and def2-TZVP on heavier atoms without the main groups' f functions, with diffuse functions on N, chalcogens and halogens. Every structure, vibration and energy here is from DFT or beyond. ", "energies": "Final energies are single points by PySCF, in the def2-TZVPD basis with density fitting, in SMD's continuum of water at 25 °C, with SMD18's radii for Br and I and at least 2 Å for each metal. Elements past Kr have def2's scalar-relativistic core potentials, and there is no other relativity, no spin–orbit coupling and no counterpoise correction. The second continuum is C-PCM, with 1.2 times the van der Waals radii (1.32 Å for H, and at least 2.4 Å for metals) and no surface tensions. The values in a vacuum are on the same structures. There most ions with two or more negative charges don't bind their last electrons, which only the basis holds in. CCSD(T) is a composite estimate of its basis limit in a vacuum, with ωB97M-V's solvation energy added: Hartree–Fock in quadruple zeta, MP2's correlation extrapolated from triple and quadruple zeta (both by PySCF), and Psi4's DLPNO-CCSD(T) less its local MP2 in triple zeta, with its normal cut-offs, but for a tight one on pairs and looser ones on triples. The bases are jun-cc-pV(n+d)Z for H, B to F and Al to Cl, cc-pwCVnZ for the d block, and aug-cc-pwCVnZ less its highest diffuse shell for the heavier p block, with core potentials from Cu on. The d block's outer cores and the heavier p block's d shells are correlated, and other cores are frozen. On 14 small reactions of ours, the local approximation was 0.014 eV (0.6% of their mean size) from canonical CCSD(T) on average, and at most 0.04 eV (3%), and bound every complex a little too weakly.", "charges_and_bond_orders": "Charges, Wiberg's bond orders (both in intrinsic atomic orbitals) and frontier levels are ωB97M-V's in SMD. Atoms are numbered by their lines in that point's own structure, and angles are in degrees.", "free_energies": "A free energy adds to each method's energy the zero-point and thermal terms of a rigid rotor and harmonic oscillator, with Grimme's free-rotor entropy for soft modes, at 1 mol/L. Each state is the lowest arrangement that was found for it, with no symmetry number or entropy of conformers, so values are for one bond. Changes of conformer and of hydrogen bonds, the moves of protons away from an intermediate's centre or within the reactants' and products' complexes, and a metal's uptake of water are all taken to be fast.", "barriers_and_rates": "The barrier is the largest rise in free energy along the path, from the separate reactants, their complex, or any intermediate that is reached before that rise's top. B3LYP-D4, with estimated thermal terms, judges which minima off the path are so reached. But where such a minimum seemed deep enough to raise the barrier, and its way in lay within about 30 kJ/mol of that top, ωB97M-V at 25 °C settles it for all methods. Every method's barrier is along the path that is lowest by ωB97M-V, which needn't be its own lowest. Rates are Eyring's, with no tunnelling or recrossing. The continuum is that of pure water at 25 °C at every temperature, which is a rough stand-in for a hot or concentrated bath, and its own entropy is counted in the energy. Bringing molecules together costs a gas's entropy here, so a barrier from the separate reactants probably grows too fast with temperature, by roughly 15 kJ/mol in 100 K, and these rates give no reliable activation energy."}, "known_errors": "These calculations missed their check against measurements, in every method. On 31 measured rates of molecules in water, ωB97M-V's barriers are 13 kJ/mol (17%) off on average, which is over a hundredfold in rate. It orders 49 of 53 clearly different pairs of molecules' rates rightly, but its differences are about as far off as the measured ones are large. Against 19 etch rates of Si, Ge and their compounds, each taken as one site's barrier, it's 27 kJ/mol (30%) off, and orders only 16 of 21 clear pairs rightly, so it doesn't predict selectivities. Its 22 activation energies are 30 kJ/mol (51%) too low on average. No molecule tested an oxidation, fluoride's attack on Si, or any bond of Si or Ge but Si–O, and nothing tested HfO₂, ZrO₂, a low-k film or any III–V compound but AlN. For Si–Si and Si–H bonds, ωB97M-V's barriers are 4 kJ/mol (5%) off on average against five etch rates of silicon, in baths with no oxidant. In our oxidations by peroxides, ωB97M-V is on average 14 kJ/mol (about 12% of the barrier) above CCSD(T) at 100 highest saddles whose O–O is over 1.7 Å, by up to 49, but on average level with it at 292 shorter ones. So a barrier with a long O–O is probably too high, and its choice between two mechanisms with unlike O–O lengths is unreliable. The products' complex is the lowest oxidised form that was found, which may lie further steps beyond the last saddle. In our own tests, three new searches in place of the one, with an earlier and less thorough way of following them up, moved 102 barriers by 4 kJ/mol (6%) on average, 13 of them by over 10, and by at most 26. Converging and vibrating the structures again in a triple-zeta basis on every atom moved 21 smaller cases' barriers by 1.2 kJ/mol (1.4%) on average, and by at most 4. The forces leave out the grid's response. Adding it, on a finer grid, moved 34 structures' free energies by 0.3 kJ/mol on average (0.4% of a typical barrier), and by at most 3.", "separate_reactants": {"about": "The zero of every level is the cluster alone at 1 mol/L, and the etchant together with its waters at 1 mol/L, each in the continuum.", "cluster": {"centre": "Si2", "centre's_charge": 1.83, "centre's_neighbours": [{"atoms": "Si2–H6", "group": "H, which leaves", "length_ang": 1.456, "bond_order": 0.87, "charge": -0.19}, {"atoms": "Si2–O1", "group": "OH", "length_ang": 1.611, "bond_order": 0.82, "charge": -0.91, "hydrogen_bonds_accepted": 0, "angle_from_the_leaving_atom": 110}, {"atoms": "Si2–F3", "group": "F", "length_ang": 1.605, "bond_order": 0.63, "charge": -0.58, "hydrogen_bonds_accepted": 0, "angle_from_the_leaving_atom": 110}, {"atoms": "Si2–F4", "group": "F", "length_ang": 1.605, "bond_order": 0.63, "charge": -0.58, "hydrogen_bonds_accepted": 0, "angle_from_the_leaving_atom": 110}], "highest_filled_eV": -12.72, "lowest_empty_eV": 0.904}, "etchant_with_its_waters": {"molecules": "H₂O₂ + 3 H₂O", "highest_filled_eV": -10.452}}, "mechanism": "oxidation in several steps", "lowest_path_found": [{"point": "the reactants' complex", "molecules": "SiH₂OF₂ + H₂O₂ + 3 H₂O", "free_energy_at_25_C_kJ_per_mol": {"ωB97M-V": 19.9, "PBE0-D3(BJ)": 18.9, "r²SCAN-D4": 14.4, "LC-ωPBE-D3(BJ)": 23.2, "CCSD(T)": 23.9, "ωB97M-V in C-PCM": 18.4}, "energy_without_thermal_terms_by_ωB97M-V_kJ_per_mol": -32.4, "centre": "Si2", "centre's_charge": 1.79, "centre's_neighbours": [{"atoms": "Si2–H5", "group": "H, which leaves", "length_ang": 1.457, "bond_order": 0.84, "charge": -0.21}, {"atoms": "Si2–O1", "group": "OH", "length_ang": 1.605, "bond_order": 0.83, "charge": -0.93, "hydrogen_bonds_accepted": 0, "angle_from_the_leaving_atom": 120}, {"atoms": "Si2–F3", "group": "F", "length_ang": 1.61, "bond_order": 0.62, "charge": -0.59, "hydrogen_bonds_accepted": 0, "angle_from_the_leaving_atom": 111}, {"atoms": "Si2–F4", "group": "F", "length_ang": 1.619, "bond_order": 0.61, "charge": -0.6, "hydrogen_bonds_accepted": 0, "angle_from_the_leaving_atom": 105}], "imaginary_modes_counted_as_real_per_cm": ["6i"]}, {"point": "saddle 1", "what": "Between the two ends of its descents, Si2–O7 forms and H18 moves from O7 to O10.", "unstable_mode_per_cm": "111i", "that_mode_mostly_changes": ["Si2–O7"], "free_energy_at_25_C_kJ_per_mol": {"ωB97M-V": 35.5, "PBE0-D3(BJ)": 37.1, "r²SCAN-D4": 31.6, "LC-ωPBE-D3(BJ)": 38.7, "CCSD(T)": 41.6, "ωB97M-V in C-PCM": 34.1}, "energy_without_thermal_terms_by_ωB97M-V_kJ_per_mol": -14.5, "note": "By ωB97M-V, with the thermal terms, it lies under a neighbouring minimum, and so is no barrier from that side.", "centre": "Si2", "centre's_charge": 1.77, "centre's_neighbours": [{"atoms": "Si2–H5", "group": "H, which leaves", "length_ang": 1.457, "bond_order": 0.85, "charge": -0.2}, {"atoms": "Si2–O1", "group": "OH", "length_ang": 1.645, "bond_order": 0.73, "charge": -0.88, "hydrogen_bonds_accepted": 1, "angle_from_the_leaving_atom": 120}, {"atoms": "Si2–F3", "group": "F", "length_ang": 1.61, "bond_order": 0.63, "charge": -0.58, "hydrogen_bonds_accepted": 0, "angle_from_the_leaving_atom": 116}, {"atoms": "Si2–F4", "group": "F", "length_ang": 1.634, "bond_order": 0.59, "charge": -0.61, "hydrogen_bonds_accepted": 0, "angle_from_the_leaving_atom": 102}, {"atoms": "Si2–O7", "group": "OH(O)", "length_ang": 2.302, "bond_order": 0.2, "charge": -0.4, "hydrogen_bonds_accepted": 0, "angle_from_the_leaving_atom": 76}], "other_changing_bonds": [{"atoms": "O7–H18", "length_ang": 1.03, "bond_order": 0.65}, {"atoms": "O10–H18", "length_ang": 1.538, "bond_order": 0.19}], "other_imaginary_modes_counted_as_real_per_cm": ["16i"]}, {"point": "intermediate 1", "what": "an adduct", "molecules": "SiH₃O₃F₂⁻ + H₃O⁺ + 2 H₂O", "free_energy_at_25_C_kJ_per_mol": {"ωB97M-V": 43.8, "PBE0-D3(BJ)": 38.1, "r²SCAN-D4": 27.7, "LC-ωPBE-D3(BJ)": 43.1, "CCSD(T)": 55.2, "ωB97M-V in C-PCM": 47.7}, "energy_without_thermal_terms_by_ωB97M-V_kJ_per_mol": -17.3, "centre": "Si2", "centre's_charge": 1.73, "centre's_neighbours": [{"atoms": "Si2–H5", "group": "H, which leaves", "length_ang": 1.479, "bond_order": 0.8, "charge": -0.25}, {"atoms": "Si2–O1", "group": "OH", "length_ang": 1.675, "bond_order": 0.69, "charge": -0.89, "hydrogen_bonds_accepted": 1, "angle_from_the_leaving_atom": 124}, {"atoms": "Si2–F3", "group": "F", "length_ang": 1.641, "bond_order": 0.59, "charge": -0.61, "hydrogen_bonds_accepted": 0, "angle_from_the_leaving_atom": 121}, {"atoms": "Si2–F4", "group": "F", "length_ang": 1.701, "bond_order": 0.51, "charge": -0.65, "hydrogen_bonds_accepted": 0, "angle_from_the_leaving_atom": 91}, {"atoms": "Si2–O7", "group": "O(O)", "length_ang": 1.824, "bond_order": 0.48, "charge": -0.5, "hydrogen_bonds_accepted": 1, "angle_from_the_leaving_atom": 82}]}, {"point": "saddle 2", "what": "Between the two ends of its descents, H5–O6 forms, Si2–H5 breaks, O6–O7 breaks and H14 moves from O10 to O7.", "unstable_mode_per_cm": "578i", "that_mode_mostly_changes": ["H5–O6", "O6–O7"], "free_energy_at_25_C_kJ_per_mol": {"ωB97M-V": 95.0, "PBE0-D3(BJ)": 79.9, "r²SCAN-D4": 48.5, "LC-ωPBE-D3(BJ)": 114.0, "CCSD(T)": 100.1, "ωB97M-V in C-PCM": 98.4}, "energy_without_thermal_terms_by_ωB97M-V_kJ_per_mol": 38.7, "centre": "Si2", "centre's_charge": 1.8, "centre's_neighbours": [{"atoms": "Si2–H5", "group": "H, which leaves", "length_ang": 1.542, "bond_order": 0.59, "charge": -0.15}, {"atoms": "Si2–O1", "group": "OH", "length_ang": 1.64, "bond_order": 0.76, "charge": -0.93, "hydrogen_bonds_accepted": 0, "angle_from_the_leaving_atom": 127}, {"atoms": "Si2–F3", "group": "F", "length_ang": 1.641, "bond_order": 0.58, "charge": -0.6, "hydrogen_bonds_accepted": 1, "angle_from_the_leaving_atom": 121}, {"atoms": "Si2–F4", "group": "F", "length_ang": 1.66, "bond_order": 0.54, "charge": -0.63, "hydrogen_bonds_accepted": 0, "angle_from_the_leaving_atom": 91}, {"atoms": "Si2–O6", "group": "O(O)", "length_ang": 1.763, "bond_order": 0.59, "charge": -0.54, "hydrogen_bonds_accepted": 0, "angle_from_the_leaving_atom": 63}], "other_changing_bonds": [{"atoms": "H5–O6", "length_ang": 1.726, "bond_order": 0.2}, {"atoms": "O6–O7", "length_ang": 1.673, "bond_order": 0.69}, {"atoms": "O7–H14", "length_ang": 1.037, "bond_order": 0.64}, {"atoms": "O10–H14", "length_ang": 1.525, "bond_order": 0.19}]}, {"point": "the products' complex", "molecules": "SiH₂O₂F₂ + 4 H₂O", "free_energy_at_25_C_kJ_per_mol": {"ωB97M-V": -435.3, "PBE0-D3(BJ)": -437.4, "r²SCAN-D4": -442.9, "LC-ωPBE-D3(BJ)": -435.8, "CCSD(T)": -443.5, "ωB97M-V in C-PCM": -437.3}, "energy_without_thermal_terms_by_ωB97M-V_kJ_per_mol": -495.8, "centre": "Si2", "centre's_charge": 2.06, "centre's_neighbours": [{"atoms": "Si2–H5", "group": "H(O), which leaves", "length_ang": 2.287, "bond_order": 0, "charge": 0.4}, {"atoms": "Si2–O1", "group": "OH", "length_ang": 1.599, "bond_order": 0.83, "charge": -0.94, "hydrogen_bonds_accepted": 0}, {"atoms": "Si2–F3", "group": "F", "length_ang": 1.604, "bond_order": 0.63, "charge": -0.59, "hydrogen_bonds_accepted": 0}, {"atoms": "Si2–F4", "group": "F", "length_ang": 1.603, "bond_order": 0.63, "charge": -0.58, "hydrogen_bonds_accepted": 0}, {"atoms": "Si2–O6", "group": "OH", "length_ang": 1.609, "bond_order": 0.8, "charge": -0.92, "hydrogen_bonds_accepted": 1}]}], "barrier": {"at_25_C_kJ_per_mol": {"ωB97M-V": 95.0, "CCSD(T)": 100.1}, "range_over_the_methods_kJ_per_mol": 65.5, "that_range_as_percent_of_ωB97M-V's_barrier": 69, "by_ωB97M-V_it_runs": "from the separate reactants to saddle 2", "its_parts_by_ωB97M-V_kJ_per_mol": {"energy_in_a_vacuum": 50.4, "the_continuum": -11.7, "zero_point_energy": 3.2, "thermal_enthalpy": -2.9, "minus_T_times_entropy": 56.0}, "the_same_rise_by_the_structures'_B3LYP-D4_kJ_per_mol": 78.0}, "rates": [{"celsius": 25, "barrier_by_ωB97M-V_kJ_per_mol": 95.0, "log10_of_the_rate_per_second_with_1_mol_per_L_of_etchant": {"ωB97M-V": -3.8, "PBE0-D3(BJ)": -1.2, "r²SCAN-D4": 4.3, "LC-ωPBE-D3(BJ)": -7.2, "CCSD(T)": -4.7, "ωB97M-V in C-PCM": -4.4}, "log10_of_the_dilute_rate_constant_from_the_separate_reactants_by_ωB97M-V_L_per_mol_s": -3.8}, {"celsius": 80, "barrier_by_ωB97M-V_kJ_per_mol": 105.5, "log10_of_the_rate_per_second_with_1_mol_per_L_of_etchant": {"ωB97M-V": -2.7, "PBE0-D3(BJ)": -0.5, "r²SCAN-D4": 4.1, "LC-ωPBE-D3(BJ)": -5.6, "CCSD(T)": -3.5, "ωB97M-V in C-PCM": -3.2}}], "net_reaction": {"about": "That bond's reaction with the neutral reagent, between separate molecules in the continuum with no explicit water, each at 1 mol/L but for water, which is pure. The path's own products may differ from these, as by taking up water. Against eight measured equilibria, ωB97M-V's net reactions are 28 kJ/mol (109%) too favourable for the four in which HF replaces a borate's OH, and 6 (47%) off on average for the rest.", "smiles": "OO + O[SiH](F)F >> O + O[Si](O)(F)F", "free_energy_at_25_C_kJ_per_mol": {"ωB97M-V": -443.5, "PBE0-D3(BJ)": -438.2, "r²SCAN-D4": -443.0, "LC-ωPBE-D3(BJ)": -444.1, "CCSD(T)": -456.4, "ωB97M-V in C-PCM": -441.3}, "energy_without_thermal_terms_by_ωB97M-V_kJ_per_mol": -459.8}, "other_saddles_or_held_points": {"about": "These are the structures' own B3LYP-D4 energies, with no thermal terms, above the reactants' complex. None is on the paths above.", "list": [{"between": ["the reactants' complex", "an adduct"], "is_a_saddle": true, "energy_kJ_per_mol": 64.0, "changing_bonds_ang": ["O–H 1.67", "Si–O 1.90", "O–H 1.46", "O–H 1.06"]}, {"between": ["the products' complex", "an adduct"], "is_a_saddle": true, "energy_kJ_per_mol": 79.2, "changing_bonds_ang": ["Si–H 1.57", "H–O 1.73", "O–O 1.69", "O–H 1.42", "O–H 1.45", "O–H 1.06", "O–H 1.07"]}, {"between": ["the reactants' complex", "the products' complex"], "is_a_saddle": true, "energy_kJ_per_mol": 82.3, "changing_bonds_ang": ["Si–H 1.53", "H–O 1.78", "O–O 1.64", "O–H 1.06", "O–H 1.44"]}]}, "starts_in_the_search": 8490, "series": ["Si–H, with OH or F on the centre, in which what changes is the number of F groups on the centre", "Si(OH)F₂–H with each etchant"], "structures_ang": {"the separate cluster": ["O -0.076 -0.107 1.267", "Si -0.132 0.186 -0.316", "F -0.520 -1.137 -1.138", "F 1.315 0.588 -0.883", "H 0.504 -0.777 1.667", "H -1.091 1.247 -0.597"], "the reactants' complex": ["O 2.250 0.671 -0.578", "Si 1.343 1.708 -1.401", "F 0.133 2.318 -0.532", "F 2.310 2.992 -1.590", "H 0.907 1.367 -2.749", "O 0.781 -2.404 -0.171", "O 1.529 -1.534 0.702", "O -0.513 -0.369 -1.293", "O -2.199 0.332 0.769", "O -0.275 -0.740 2.460", "H 1.919 -0.161 -0.135", "H 0.251 -1.746 -0.704", "H -1.008 -0.362 1.919", "H -1.196 -0.103 -0.633", "H -0.977 -0.438 -2.141", "H -3.077 -0.079 0.817", "H -2.358 1.284 0.878", "H 0.858 -1.278 1.408", "H -0.680 -1.457 2.972"], "saddle 1": ["O 0.927 1.950 0.185", "Si -0.494 2.495 -0.438", "F -0.401 2.899 -1.994", "F -0.588 3.994 0.204", "H -1.751 1.899 -0.007", "O 0.890 -0.027 -1.727", "O -0.433 0.378 -1.342", "O 0.887 -0.200 2.088", "O -0.117 -3.836 -0.377", "O -1.004 -1.358 0.459", "H 1.542 2.605 0.555", "H 1.440 0.461 -1.077", "H 0.132 -3.814 -1.314", "H 0.568 0.150 2.934", "H 0.957 0.582 1.503", "H -0.795 -4.528 -0.322", "H -0.699 -2.253 0.174", "H -0.702 -0.335 -0.650", "H -0.360 -1.060 1.146"], "intermediate 1": ["O -0.179 1.794 0.721", "Si -0.626 1.970 -0.884", "F 0.455 2.807 -1.792", "F -1.527 3.382 -0.583", "H -1.797 1.307 -1.497", "O 1.612 0.257 -1.086", "O 0.192 0.401 -1.326", "O 1.206 -0.341 1.586", "O -0.806 -1.855 -1.168", "O -0.207 -2.578 1.164", "H -0.466 2.510 1.307", "H 1.643 -0.042 -0.144", "H -0.382 -0.874 -1.258", "H 1.851 -0.156 2.286", "H 0.660 0.478 1.481", "H -0.371 -2.440 -1.813", "H -0.584 -2.207 -0.204", "H -0.984 -2.631 1.743", "H 0.308 -1.784 1.467"], "saddle 2": ["O -0.420 -1.450 -1.415", "Si 0.450 -2.318 -0.329", "F 1.891 -1.596 -0.021", "F 1.079 -3.399 -1.421", "H -0.067 -3.468 0.559", "O -0.317 -1.883 1.197", "O -0.527 -0.305 1.711", "O -1.804 0.689 -0.316", "O 0.140 2.576 -0.697", "O 1.572 1.026 1.118", "H -1.002 -0.732 -1.085", "H 2.120 0.397 0.619", "H -1.162 0.076 1.018", "H 0.367 0.187 1.531", "H -2.731 0.967 -0.357", "H -0.002 3.498 -0.427", "H 0.480 2.630 -1.605", "H 1.179 1.625 0.438", "H -1.246 1.481 -0.515"], "the products' complex": ["O 1.456 0.955 1.581", "Si 2.066 -0.378 0.942", "F 1.871 -1.649 1.901", "F 3.656 -0.179 0.903", "H 1.163 -0.110 -1.142", "O 1.502 -0.818 -0.498", "O -1.923 0.382 -0.858", "O 0.451 0.936 -2.102", "O -1.004 -2.170 -0.623", "O -1.085 1.514 1.474", "H 0.464 1.155 1.546", "H -0.075 -1.869 -0.536", "H -2.820 0.467 -1.215", "H -0.472 0.887 -1.750", "H 0.746 1.844 -1.933", "H -1.205 -2.608 0.218", "H -1.742 -0.590 -0.775", "H -1.475 1.114 0.656", "H -1.573 1.117 2.212"]}, "run_times": ["search by a learned potential (OrbMol-v2) plus a model of solvation, 2 runs (13 to 19 atoms): 121 to 1,553 s each on 16 vCPUs (AMD EPYC).", "convergence of saddles, with the descents to their ends, by B3LYP-D4 in C-PCM water, in PySCF, 5 runs (19 atoms): 203 to 789 s each on 8 vCPUs (AMD EPYC, Intel Xeon).", "relaxation of the lowest candidates by B3LYP-D4 in C-PCM water, in PySCF, 3 runs (19 atoms): 212 to 324 s each on 8 vCPUs (AMD EPYC).", "vibrations by B3LYP-D4 in C-PCM water, in PySCF, 5 runs (19 atoms): 283 to 377 s each on 16 vCPUs (AMD EPYC, Intel Xeon).", "def2-TZVPD single points in PySCF, in four functionals in SMD water, and in ωB97M-V also in C-PCM and a vacuum, 14 runs (3 to 19 atoms): 18 to 435 s each on 4 vCPUs (AMD EPYC, Intel Xeon).", "search by a learned potential (OrbMol-v2) plus a model of solvation, 4 runs (3 to 7 atoms): 10 to 119 s each on 4 vCPUs (AMD EPYC).", "relaxation of the lowest candidates by B3LYP-D4 in C-PCM water, in PySCF, 5 runs (3 to 13 atoms): 17 to 130 s each on 4 vCPUs (AMD EPYC).", "vibrations by B3LYP-D4 in C-PCM water, in PySCF, 5 runs (3 to 13 atoms): 7 to 184 s each on 4 vCPUs (AMD EPYC, Intel Xeon)."]}